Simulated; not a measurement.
{"formula": "KAgBr6", "space_group": "P-1", "property": "effective masses", "method": {"name": "r²SCAN+rVV10 without spin–orbit coupling or phonons, as the bare bands' conductivity masses, averaged over each edge's carriers at 300 K", "program": "The DFT code and BoltzTraP2 26.3.1"}, "notes": ["A carrier's mass is the harmonic mean over directions.", "The distance to the next band is the least at one k-point, among the states within 0.1 eV of the edge.", "Values are capped at 50 mₑ. A heavier mass is only rough, and the interpolation's noise can make it far too light.", "Coordinates of k are in the reciprocal axes of the conventional cell.", "The remaining notes are on the crystal's structure and ground state.", "r²SCAN+rVV10 puts Cu's and Ag's filled d levels too high, so such a compound's gap is typically 1 to 2 eV too narrow, and can close."], "caution": "Some of these results are doubtful; see the notes after them.", "values": {"electron_mass_mₑ": 0.36, "electron_masses_by_direction_mₑ": {"at 17° from [11−1]": 0.12, "at 17° from [011]": 3.3, "at 26° from [101]": "over 50"}, "electron_density_of_states_mass_mₑ": 2.8, "effective_density_of_conduction_states_at_300_K_per_cm3": 1.2e+20, "conduction_bottom_at": "near k = (0.16, −0.21, 0.1)", "distance_to_the_next_conduction_band_eV": 1.24, "hole_mass_mₑ": 1.2, "hole_masses_by_direction_mₑ": {"at 3° from [110]": 0.59, "at 22° from [1−10]": 1.2, "normal to the ab plane": "over 50"}, "hole_density_of_states_mass_mₑ": 2.8, "effective_density_of_valence_states_at_300_K_per_cm3": 1.2e+20, "valence_top_at": "zone-boundary point k = (0.5, −0.5, 0.5)", "distance_to_the_next_valence_band_eV": 0.43}, "structure": {"cell": {"a": 5.227, "b": 7.898, "c": 8.189, "alpha": 117.15, "beta": 99.54, "gamma": 108.15}, "sites": [["K", "1a", 0, 0, 0], ["Ag", "1h", 0.5, 0.5, 0.5], ["Br", "2i", 0.1007, 0.5685, 0.9091], ["Br", "2i", 0.1982, 0.0747, 0.4612], ["Br", "2i", 0.3428, 0.7698, 0.7025]], "relaxed_in": "r²SCAN+rVV10", "starting_structure": "a calculated one from the Alexandria database"}, "ground_state": {"method": "r²SCAN+rVV10", "program": "dft", "energy_above_hull_meV_per_atom": 82, "magnetic_order": "none"}, "notes_on_the_results": {"notes": ["Electrons, whose edge lies at a point near k = (0.16, −0.21, 0.1): 0.12 mₑ at 17° from [11−1], 3.28 at 17° from [011] and 62 at 26° from [101], with a harmonic mean of 0.36. Their density-of-states mass, with all bands and valleys, is 2.78 mₑ. At the edge's own wavevector, the next band lies 1.44 eV higher. Among the states within 0.1 eV of the edge, that vertical distance falls to about 1.24 eV.", "Holes, whose edge lies at the zone-boundary point k = (0.5, −0.5, 0.5): 0.59 mₑ at 3° from [110], 1.24 at 22° from [1−10] and 120 normal to the ab plane, with a harmonic mean of 1.20. Their density-of-states mass, with all bands and valleys, is 2.84 mₑ. At the edge's own wavevector, the next band lies 0.50 eV lower. Among the states within 0.1 eV of the edge, that vertical distance falls to about 0.43 eV.", "The gap of these bands, 1.18 eV, is well under HSE06's with spin–orbit coupling, 2.00, so a light band's mass is probably too light.", "The remaining notes are on the crystal's structure and ground state.", "The crystal's relaxation moved far from the starting structure."], "on_the_method": {"known_error": "These bands' gap is far from HSE06's, which our tests don't cover, and a light band's mass can then be off by a factor of two or more."}}, "run_times": {"this_property": ["r²SCAN+rVV10 single point with band energies, 5 runs (8 atoms, 45 k-points): from 8 s (bands at 289 k-points) to 14 s (bands at 320 k-points) on 16 vCPUs, summing to 58 s.", "r²SCAN+rVV10 single point with band energies (8 atoms, 45 k-points, bands at 1 k-point): 10 s on 4 vCPUs (Intel Xeon).", "BoltzTraP2, band interpolation and Boltzmann transport (8 atoms, 2 bands, 628 irreducible k-points): 8 s on 4 vCPUs (AMD EPYC).", "Together these used 17 vCPU-minutes."]}}